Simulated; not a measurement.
{"formula": "InN", "space_group": "P6_3mc", "property": "the electronic and static permittivities, Born charges and optical vibrations at Γ", "method": {"name": "the dielectric response, starting from the crystal as relaxed in r²SCAN+D4", "program": "our DFT code", "as_run": ["Our DFT code calculated the response to a field by perturbation theory in r²SCAN, and the vibrations at Γ from displacements in r²SCAN+D4, for the relaxed crystal."], "in_general": "Perturbation theory gives the electronic permittivity and, except in most magnets, the Born charges. Where it can't take the ground state's functional, another stands in. Harmonic vibrations give the ions' part. Against measurements, r²SCAN's electronic permittivity was typically 5% off (HSE06's 2%), at worst 31% high or 66% low, and the top frequency 3%. Across 120 crystals, r²SCAN's static permittivity was typically 4% off below 20, and 21% above. Our DFT code gives the electrons' response and force constants. A repeat uses VASP. Our own scripts take slopes where runs give only forces or Berry phases, impose symmetry and sum rules, find the modes, and apply Gonze and Lee's formulas.", "caveats": ["In our tests r²SCAN's ε∞ was 7% above measurement in GaAs, but 29% in Cu₂O, whose band edge has d states."]}, "notes": ["Our DFT code calculated the response to a field by perturbation theory in r²SCAN, and the vibrations at Γ from displacements in r²SCAN+D4, for the relaxed crystal."], "caution": "Some of these results are doubtful; see the notes after them.", "structure": {"cell": {"a": 3.538, "c": 5.705}, "sites": [["In", "2b", "1/3", "2/3", 0], ["N", "2b", "1/3", "2/3", 0.3795]], "relaxed_in": "r²SCAN+D4", "starting_structure": "a measured one from the Crystallography Open Database"}, "values": {"electronic_permittivity": null, "static_permittivity": null, "refractive_index": null, "birefringence": null, "lowest_optical_vibration_at_Γ_in_cm⁻¹": null, "highest_vibration_at_Γ_without_the_longitudinal_shift_in_cm⁻¹": null, "highest_vibration_at_Γ_with_the_longitudinal_shift_in_cm⁻¹": null}, "notes_on_the_results": {"notes": ["This tool's values are printed only as calculated, and are too unsure to count as results. In r²SCAN+D4 the gap is only 0.09 eV, which is under the limit that we set for relying on the response to a field.", "Electronic permittivity ε∞, with the ions held: 11.24 in the plane of a and b and 10.91 along c, with a mean of 11.13. Well below the gap and above the vibrations, the mean gives a refractive index of 3.337, and the birefringence is 0.050, with the lower index for a field along c. In r²SCAN, whose gaps are usually too narrow, the least direct gap is only 0.09 eV, so the index and the figures that follow from it may be too large. In our tests r²SCAN's ε∞ was 7% above measurement in GaAs, but 29% in Cu₂O, whose band edge has d states.", "Born charges in e, as means over directions: In +2.95, N −2.95. For a shift and a field along c they are +3.06 and −3.06.", "Static permittivity, with the ions free and the cell held: 15.9 in the plane of a and b and 16.9 along c, with a mean of 16.3. Of the 5.13 that the ions add to the mean, 3.14 comes from the vibration at 475 cm⁻¹ (kinetic energy 89% N and 11% In) and 1.99 from that at 447 cm⁻¹ (89% N and 11% In). The polar vibrations' mean frequency, weighted by what each adds and taken over inverse squares, is 464 cm⁻¹.", "Optical vibrations at Γ, without the longitudinal shift, in cm⁻¹: 87 (×2), 227, 447*, 475* (×2), 491 (×2), 579. Those marked * are infrared-active. The lowest one's kinetic energy is 92% In, and the highest one's 99% N. With the field that a long polar wave brings, the polar vibrations reach 566 cm⁻¹ at most, so the highest frequency is still the 579 of one that isn't polar."], "on_the_method": {"caveats": ["This tool's values are printed only as calculated, and are too unsure to count as results.", "In r²SCAN, whose gaps are usually too narrow, the least direct gap is only 0.09 eV, so the index and the figures that follow from it may be too large."]}}, "run_times": {"this_calculation": ["Our DFT code, r²SCAN+D4 finite-difference Γ-point phonons with their ground state (4 atoms, 847 k-points): 31 s on 16 vCPUs (Intel Xeon).", "Our DFT code, r²SCAN DFPT permittivity and Born charges with their ground state (4 atoms, 847 k-points, 5,808-point non-uniform k-mesh for the field's response in a reduced basis): 4.9 min on 4 vCPUs (Intel Xeon).", "Together these used 28 vCPU-minutes."]}}